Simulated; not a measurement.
{"formula": "SrMgAu2Ge2", "space_group": "P-3m1", "property": "Mössbauer parameters", "of": {"nucleus": "197Au"}, "method": {"name": "r²SCAN", "program": "dft", "known_error": "Those of linear gold(I) were 11 to 38% too small, and those of square-planar gold(III) up to 1.9 mm/s off, most of all where the measured one is near zero."}, "notes": ["Spin–orbit coupling is left out, which can move the gradients at and beside Au. In our tests it moved some heavy elements' by next to nothing, and Bi's in Bi₂Se₃ by over half.", "The line was fitted to shifts from −1.47 to +2.45 mm/s, so one outside that range may be further off."], "structure": {"cell": {"a": 4.438, "c": 7.445}, "sites": [["Sr", "1a", 0, 0, 0], ["Mg", "1b", 0, 0, 0.5], ["Au", "2d", "1/3", "2/3", 0.318], ["Ge", "2d", "1/3", "2/3", 0.7214]], "relaxed_in": "r²SCAN", "starting_structure": "a calculated one from the Alexandria database"}, "values": {"sites": {"Au": {"isomer_shift_mm_per_s": null, "quadrupole_splitting_mm_per_s": 2.44, "Vzz_1e21_V_per_m2": 23.0, "asymmetry": 0, "Vzz_axis": "along c"}}}, "ground_state": {"method": "r²SCAN", "program": "dft", "energy_above_hull_meV_per_atom": 39, "magnetic_order": "none"}, "notes_on_the_results": {"notes": ["The parameters are for atoms at rest. Velocities are for the γ ray of 77.3 keV. The splitting has the sign of eQVzz, for the ground level's tabulated quadrupole moment Q of +547 mb (Stone, IAEA, INDC(NDS)-0833, 2021).", "At Au the isomer shift comes out as +3.82 mm/s.", "By Löwdin's projections in the DFT code, Au's d orbitals hold 9.62 electrons, and dxy + dx²−y² − (dxz + dyz)/2 − dz² is −0.05, with z along the axis of Vzz. These counts move charge from anions to cations, so they compare only between sites with like neighbours, and to about 0.03 electron. A positive imbalance makes Vzz more positive, but uneven p orbitals, which aren't counted, often outweigh it.", "The isomer shift is against a source in Pt, from the density at the nucleus by a straight line that is fitted to the measured shifts of 12 sites. It misses those by nearly a fifth of their range, so the shift isn't given as a value."]}, "run_times": {"this_property": ["r²SCAN single point with electric field gradients (6 atoms, 3,600 k-points): 2.1 min on 4 vCPUs (Intel Xeon).", "r²SCAN single point with electric field gradients on a coarser k-mesh as a check (6 atoms, 1,764 k-points): 29 s on 4 vCPUs (Intel Xeon).", "r²SCAN single point (6 atoms, 847 k-points): 19 s on 4 vCPUs (AMD EPYC).", "Together these used 12 vCPU-minutes."]}}